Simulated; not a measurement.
{"formula": "YMgAu4Ga2", "space_group": "R-3m", "property": "Mössbauer parameters", "of": {"nucleus": "197Au"}, "method": {"name": "r²SCAN", "program": "dft", "known_error": "Those of linear gold(I) were 11 to 38% too small, and those of square-planar gold(III) up to 1.9 mm/s off, most of all where the measured one is near zero."}, "notes": ["Spin–orbit coupling is left out, which can move the gradients at and beside Au. In our tests it moved some heavy elements' by next to nothing, and Bi's in Bi₂Se₃ by over half.", "The line was fitted to shifts from −1.47 to +2.45 mm/s, so one outside that range may be further off."], "values": {"sites": {"Au1": {"isomer_shift_mm_per_s": null, "quadrupole_splitting_mm_per_s": -0.24, "Vzz_1e21_V_per_m2": -2.3, "asymmetry": 0, "Vzz_axis": "along c (towards a neighbouring Ga)"}, "Au2": {"isomer_shift_mm_per_s": null, "quadrupole_splitting_mm_per_s": 1.55, "Vzz_1e21_V_per_m2": 14.6, "asymmetry": 0, "Vzz_axis": "along c (towards a neighbouring Mg)"}}}, "structure": {"cell": {"a": 4.493, "c": 25.615}, "sites": [["Y", "3a", 0, 0, 0], ["Mg", "3b", 0, 0, 0.5], ["Au", "6c", 0, 0, 0.1323], ["Au", "6c", 0, 0, 0.3931], ["Ga", "6c", 0, 0, 0.247]], "relaxed_in": "r²SCAN", "starting_structure": "a calculated one from the Alexandria database"}, "ground_state": {"method": "r²SCAN", "program": "dft", "energy_above_hull_meV_per_atom": 55, "magnetic_order": "none"}, "notes_on_the_results": {"notes": ["The parameters are for atoms at rest. Velocities are for the γ ray of 77.3 keV. The splitting has the sign of eQVzz, for the ground level's tabulated quadrupole moment Q of +547 mb (Stone, IAEA, INDC(NDS)-0833, 2021). A site's number counts its element's sites in the structure's order.", "At Au1 the isomer shift comes out as +2.91 mm/s.", "At Au2 the isomer shift comes out as +5.68 mm/s.", "By Löwdin's projections in the DFT code, Au1's d orbitals hold 9.72 electrons, and dxy + dx²−y² − (dxz + dyz)/2 − dz² is +0.01, with z along the axis of Vzz; Au2's d orbitals hold 9.63 electrons, and dxy + dx²−y² − (dxz + dyz)/2 − dz² is −0.05, with z along the axis of Vzz. These counts move charge from anions to cations, so they compare only between sites with like neighbours, and to about 0.03 electron. A positive imbalance makes Vzz more positive, but uneven p orbitals, which aren't counted, often outweigh it.", "The isomer shift is against a source in Pt, from the density at the nucleus by a straight line that is fitted to the measured shifts of 12 sites. It misses those by nearly a fifth of their range, so the shift isn't given as a value."]}, "run_times": {"this_property": ["r²SCAN single point with electric field gradients (8 atoms, 2,916 k-points): 1.8 min on 4 vCPUs (Intel Xeon).", "r²SCAN single point with electric field gradients on a coarser k-mesh as a check (8 atoms, 1,372 k-points): 82 s on 4 vCPUs (Intel Xeon).", "r²SCAN single point (8 atoms, 722 k-points): 25 s on 4 vCPUs (AMD EPYC).", "Together these used 14 vCPU-minutes."]}}